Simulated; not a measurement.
{"formula": "Bi3ScO6", "space_group": "R-3", "property": "effective masses", "method": {"name": "r²SCAN without spin–orbit coupling or phonons, as the bare bands' conductivity masses, averaged over each edge's carriers at 300 K", "program": "The DFT code and BoltzTraP2 26.3.1", "known_error": "Without spin–orbit coupling, masses in compounds of Tl, Pb, Bi, Po or At can be far off, and in our tests on two lead chalcogenides were about four times the measured ones or more."}, "notes": ["A carrier's mass is the harmonic mean over directions.", "The distance to the next band is the least at one k-point, among the states within 0.1 eV of the edge.", "Spin–orbit coupling on its heavy atoms can change the masses markedly.", "Coordinates of k are in the reciprocal axes of the conventional cell.", "The remaining notes are on the crystal's structure and ground state.", "With spin–orbit coupling a gap in r²SCAN is usually too narrow, so it needn't be nearer the real one than the gap without."], "structure": {"cell": {"a": 10.219, "c": 10.647}, "sites": [["Bi", "18f", 0.0488, 0.2577, 0.2023], ["Sc", "3a", 0, 0, 0], ["Sc", "3b", 0, 0, 0.5], ["O", "18f", 0.0213, 0.1723, 0.8767], ["O", "18f", 0.0533, 0.1965, 0.3928]], "relaxed_in": "r²SCAN", "starting_structure": "a calculated one from the Alexandria database"}, "values": {"electron_mass_mₑ": 1.1, "electron_masses_by_direction_mₑ": {"in the ab plane": 0.91, "along c": 2.2}, "electron_density_of_states_mass_mₑ": 1.3, "effective_density_of_conduction_states_at_300_K_per_cm3": 3.7e+19, "conduction_bottom_at": "zone-boundary point k = (0, 1, 0.5)", "distance_to_the_next_conduction_band_eV": 0.43, "hole_mass_mₑ": 1.7, "hole_masses_by_direction_mₑ": {"in the ab plane": 1.3, "along c": 4.0}, "hole_density_of_states_mass_mₑ": 3.5, "effective_density_of_valence_states_at_300_K_per_cm3": 1.6e+20, "valence_top_at": "zone-boundary point k = (0.5, 0.5, 0)", "distance_to_the_next_valence_band_eV": 0.16}, "ground_state": {"method": "r²SCAN", "program": "dft", "energy_above_hull_meV_per_atom": 59, "magnetic_order": "none"}, "notes_on_the_results": {"notes": ["The remaining notes are on the crystal's structure and ground state.", "Without spin–orbit coupling, a wide gap in r²SCAN of an oxide of Bi is typically within about 10% of the measured edge of absorption."]}, "run_times": {"this_property": ["r²SCAN single point with band energies, 5 runs (20 atoms, 54 k-points): from 7 s (bands at 32 k-points) to 35 s (bands at 320 k-points) on 16 vCPUs (AMD EPYC), summing to 89 s.", "BoltzTraP2, band interpolation and Boltzmann transport (20 atoms, 6 bands, 486 irreducible k-points): 4 s on 4 vCPUs (AMD EPYC).", "Together these used 24 vCPU-minutes."]}}